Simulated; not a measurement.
{"formula": "MgFe2CoC", "space_group": "P4/mmm", "property": "magnetic moments under pressure", "method": {"name": "r²SCAN, from cells of slightly less and more volume with the shape and atoms relaxed, at 0 K", "program": "dft", "known_error": "In our tests of r²SCAN on three strongly magnetic metals, the net moment's fall with pressure was within 12% of the measured one in two of them, but three times too small in YFe₂, and in 29 crystals whose d ln m/d ln V was 1 or more, another meta-GGA found no magnetic order in half, and typically differed by a factor of two in the rest."}, "notes": ["The remaining notes are on the crystal's structure and ground state.", "r²SCAN puts the magnetic metals Cr, Fe and Co too low in energy beside many of their compounds, so one that has been made can seem unstable, most of all where that element is among its competing phases.", "r²SCAN can give a metal moments that are too large, or that the real one lacks, and can choose the wrong order."], "caution": "Some of these results are doubtful; see the notes after them.", "structure": {"cell": {"a": 3.862, "c": 3.886}, "sites": [["Mg", "1a", 0, 0, 0], ["Fe", "2e", 0, 0.5, 0.5], ["Co", "1c", 0.5, 0.5, 0], ["C", "1d", 0.5, 0.5, 0.5]], "relaxed_in": "r²SCAN", "starting_structure": "a calculated one from the Alexandria database"}, "values": {"log_moment_slope_with_log_volume": 1.14, "hydrostatic_bulk_modulus_GPa": 138}, "ground_state": {"method": "r²SCAN", "program": "dft", "energy_above_hull_meV_per_atom": 221, "magnetic_order": "antiferromagnetic"}, "notes_on_the_results": {"notes": ["With 2% less and more volume (steps of 0.02 in ln V), and the shape and atoms relaxed, in the same magnetic order, the pressure changes by +2.87 and −2.66 GPa, which is a bulk modulus of 138 GPa. Each 1% of volume changes a by 0.32% and c by 0.36%.", "The integral of the spin density's size, which is 1.40 μB per atom, changes by −2.37% when squeezed and by +2.20% when stretched, so d ln m/d ln V is 1.14.", "Its elastic constants didn't settle whether the structure is mechanically stable, and these results are for it with its symmetry kept.", "The remaining notes are on the crystal's structure and ground state.", "In its magnetic order, a distortion strains the crystal by up to 2.8%, which is averaged out in the structure that is given."]}, "run_times": {"this_property": ["r²SCAN relaxation in a fixed cell, 7 runs (10 atoms, 9×9×9 k-mesh, spin-polarised, 1 step): 40 s to 2.7 min each on 16 vCPUs, summing to 13 min."]}}